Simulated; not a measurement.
{"series": "The B–Pd system: Hall coefficients", "what_changes": "the structure, and the share of Pd where the formulas differ", "about": "These values are gathered from the members' own records, and the series may have further members that aren't given here. A pair of members is compared in the methods that have both. The methods disagree on it if two put it in opposite orders, each by more than any stated margin, and it's otherwise too close to tell if one is within that margin. Signs are counted likewise. A percentage is null where the mean size is within the margin. Agreement between methods doesn't show that they're right.", "quantities": [{"quantity": "the mean weak-field Hall coefficient at 295 K, for equal mean free paths, in 1e-10 m³/C", "methods_and_checks": ["Plane-wave PAW DFT, on perfect crystals at zero pressure, some of which may really be disordered, or stable only at another pressure or temperature. The main method is r²SCAN. Every method takes the main one's 0 K lattice. The transport is semiclassical, and the scattering isn't calculated: all states are assumed to have equal paths. The mean is a third of the Hall tensor's trace, and is negative for electrons. Our Hall coefficients missed their lab check, which was fixed beforehand for equal paths. In 15 nonmagnetic compounds at room temperature, two of them silicides and none an aluminide, the main method's differed from the measured ones by a median 59%, with one sign wrong, and 5 of 14 elements' signs were wrong too. For equal times the compounds' differed by 57%, with no sign wrong. With the phonons' own scattering they differed by 39%, with no sign wrong, in the 14 that gave a value. Most of the measurements are of films or were read off figures, and three doubtful ones were left out. Other studies of three of our worst misses, which we looked for only afterwards, differ from those used by up to tenfold and lie nearer to ours, so these figures may overstate our errors up to twofold."], "members": [{"member": "Pd2B (Pnnm)", "note": "In HSE06 the program warned of a possible lower state, with a gap or unpaired spins, though true metals can get that warning too. None was searched for. In r²SCAN its ρλ differs 2.9-fold between directions, so a polycrystal's Hall coefficient can lie far from this mean.", "r²SCAN": 0.769, "PBEsol": 0.744, "LAK": 0.833, "HSE06": 1.0, "r²SCAN with spin–orbit coupling": 0.908}, {"member": "Pd5B2 (C2/c)", "note": "In HSE06 the program warned of a possible lower state, with a gap or unpaired spins, though true metals can get that warning too. None was searched for. For a field along at least one axis, the Hall coefficient's sign depends on the scattering. In r²SCAN its bands' parts of the mean Hall coefficient for equal paths nearly cancel, so unequal scattering could change even its sign.", "r²SCAN": 0.766, "PBEsol": 0.683, "LAK": 0.886, "HSE06": 1.0, "r²SCAN with spin–orbit coupling": 1.0}, {"member": "Pd3B (Pnma)", "note": "In HSE06 the program warned of a possible lower state, with a gap or unpaired spins, though true metals can get that warning too. None was searched for. In r²SCAN its bands' parts of the mean Hall coefficient for equal paths nearly cancel, so unequal scattering could change even its sign.", "r²SCAN": -1.14, "PBEsol": -1.14, "LAK": -1.25, "HSE06": -1.08, "r²SCAN with spin–orbit coupling": -1.24}], "agreement": {"margin": 0.05, "all methods": {"on_each_member's_sign": {"agree": 3, "disagree": 0}, "on_each_pair's_order": {"agree": 2, "disagree": 1}}, "PBEsol against r²SCAN": {"on_each_member's_sign": {"agree": 3, "disagree": 0}, "on_each_pair's_order": {"agree": 2, "disagree": 0, "too_close_to_tell": 1}, "mean_difference": -0.036, "mean_absolute_difference_as_percent_of_the_mean_size": 4.0, "mean_absolute_difference_in_changes_between_members_as_percent_of_their_mean_size": 4.3}, "LAK against r²SCAN": {"on_each_member's_sign": {"agree": 3, "disagree": 0}, "on_each_pair's_order": {"agree": 2, "disagree": 0, "too_close_to_tell": 1}, "mean_difference": 0.0247, "mean_absolute_difference_as_percent_of_the_mean_size": 11.0, "mean_absolute_difference_in_changes_between_members_as_percent_of_their_mean_size": 12.0}, "HSE06 against r²SCAN": {"on_each_member's_sign": {"agree": 3, "disagree": 0}, "on_each_pair's_order": {"agree": 2, "disagree": 0, "too_close_to_tell": 1}, "mean_difference": 0.175, "mean_absolute_difference_as_percent_of_the_mean_size": 19.6, "mean_absolute_difference_in_changes_between_members_as_percent_of_their_mean_size": 9.1}, "r²SCAN with spin–orbit coupling against r²SCAN": {"on_each_member's_sign": {"agree": 3, "disagree": 0}, "on_each_pair's_order": {"agree": 2, "disagree": 0, "too_close_to_tell": 1}, "mean_difference": 0.091, "mean_absolute_difference_as_percent_of_the_mean_size": 17.7, "mean_absolute_difference_in_changes_between_members_as_percent_of_their_mean_size": 17.5}}}, {"quantity": "the mean weak-field Hall coefficient at 295 K, for equal relaxation times, in 1e-10 m³/C", "methods_and_checks": ["Plane-wave PAW DFT, on perfect crystals at zero pressure, some of which may really be disordered, or stable only at another pressure or temperature. The main method is r²SCAN. Every method takes the main one's 0 K lattice. The transport is semiclassical, and the scattering isn't calculated: all states are assumed to have equal times. The mean is a third of the Hall tensor's trace, and is negative for electrons. Our Hall coefficients missed their lab check, which was fixed beforehand for equal paths. In 15 nonmagnetic compounds at room temperature, two of them silicides and none an aluminide, the main method's differed from the measured ones by a median 59%, with one sign wrong, and 5 of 14 elements' signs were wrong too. For equal times the compounds' differed by 57%, with no sign wrong. With the phonons' own scattering they differed by 39%, with no sign wrong, in the 14 that gave a value. Most of the measurements are of films or were read off figures, and three doubtful ones were left out. Other studies of three of our worst misses, which we looked for only afterwards, differ from those used by up to tenfold and lie nearer to ours, so these figures may overstate our errors up to twofold."], "members": [{"member": "Pd2B (Pnnm)", "note": "In HSE06 the program warned of a possible lower state, with a gap or unpaired spins, though true metals can get that warning too. None was searched for. In r²SCAN its ρλ differs 2.9-fold between directions, so a polycrystal's Hall coefficient can lie far from this mean.", "r²SCAN": 0.906, "PBEsol": 0.911, "LAK": 0.904, "HSE06": 0.924, "r²SCAN with spin–orbit coupling": 0.922}, {"member": "Pd5B2 (C2/c)", "note": "In HSE06 the program warned of a possible lower state, with a gap or unpaired spins, though true metals can get that warning too. None was searched for. For a field along at least one axis, the Hall coefficient's sign depends on the scattering. In r²SCAN its bands' parts of the mean Hall coefficient for equal paths nearly cancel, so unequal scattering could change even its sign.", "r²SCAN": 1.46, "PBEsol": 1.32, "LAK": 1.54, "HSE06": 1.59, "r²SCAN with spin–orbit coupling": 1.67}, {"member": "Pd3B (Pnma)", "note": "In HSE06 the program warned of a possible lower state, with a gap or unpaired spins, though true metals can get that warning too. None was searched for. In r²SCAN its bands' parts of the mean Hall coefficient for equal paths nearly cancel, so unequal scattering could change even its sign.", "r²SCAN": -1.12, "PBEsol": -1.0, "LAK": -1.19, "HSE06": -1.13, "r²SCAN with spin–orbit coupling": -1.15}], "agreement": {"margin": 0.05, "all methods": {"on_each_member's_sign": {"agree": 3, "disagree": 0}, "on_each_pair's_order": {"agree": 3, "disagree": 0}}, "PBEsol against r²SCAN": {"on_each_member's_sign": {"agree": 3, "disagree": 0}, "on_each_pair's_order": {"agree": 3, "disagree": 0}, "mean_difference": -0.005, "mean_absolute_difference_as_percent_of_the_mean_size": 7.6, "mean_absolute_difference_in_changes_between_members_as_percent_of_their_mean_size": 10.1}, "LAK against r²SCAN": {"on_each_member's_sign": {"agree": 3, "disagree": 0}, "on_each_pair's_order": {"agree": 3, "disagree": 0}, "mean_difference": 0.00267, "mean_absolute_difference_as_percent_of_the_mean_size": 4.4, "mean_absolute_difference_in_changes_between_members_as_percent_of_their_mean_size": 5.8}, "HSE06 against r²SCAN": {"on_each_member's_sign": {"agree": 3, "disagree": 0}, "on_each_pair's_order": {"agree": 3, "disagree": 0}, "mean_difference": 0.046, "mean_absolute_difference_as_percent_of_the_mean_size": 4.5, "mean_absolute_difference_in_changes_between_members_as_percent_of_their_mean_size": 5.4}, "r²SCAN with spin–orbit coupling against r²SCAN": {"on_each_member's_sign": {"agree": 3, "disagree": 0}, "on_each_pair's_order": {"agree": 3, "disagree": 0}, "mean_difference": 0.0653, "mean_absolute_difference_as_percent_of_the_mean_size": 7.3, "mean_absolute_difference_in_changes_between_members_as_percent_of_their_mean_size": 9.3}}}, {"quantity": "the transverse magnetoresistance at 295 K, in 10 T and for a path of 10 nm, in %", "methods_and_checks": ["Plane-wave PAW DFT, on perfect crystals at zero pressure, some of which may really be disordered, or stable only at another pressure or temperature. The main method is r²SCAN. Every method takes the main one's 0 K lattice. The transport is semiclassical, and the scattering isn't calculated: all states are assumed to have equal paths. It's a mean over three axes at right angles, and has no lab check."], "members": [{"member": "Pd2B (Pnnm)", "note": "In HSE06 the program warned of a possible lower state, with a gap or unpaired spins, though true metals can get that warning too. None was searched for.", "r²SCAN": 0.42, "PBEsol": 0.43, "LAK": 0.39, "HSE06": 0.34, "r²SCAN with spin–orbit coupling": 0.68}, {"member": "Pd5B2 (C2/c)", "note": "In HSE06 the program warned of a possible lower state, with a gap or unpaired spins, though true metals can get that warning too. None was searched for.", "r²SCAN": 2.7, "PBEsol": 2.7, "LAK": 2.7, "HSE06": 2.7, "r²SCAN with spin–orbit coupling": 2.4}, {"member": "Pd3B (Pnma)", "note": "In HSE06 the program warned of a possible lower state, with a gap or unpaired spins, though true metals can get that warning too. None was searched for.", "r²SCAN": 2.7, "PBEsol": 2.6, "LAK": 2.7, "HSE06": 2.5, "r²SCAN with spin–orbit coupling": 3.2}], "agreement": {"margin": 0.01, "all methods": {"on_each_member's_sign": {"agree": 3, "disagree": 0}, "on_each_pair's_order": {"agree": 2, "disagree": 1}}, "PBEsol against r²SCAN": {"on_each_member's_sign": {"agree": 3, "disagree": 0}, "on_each_pair's_order": {"agree": 2, "disagree": 0, "too_close_to_tell": 1}, "mean_difference": -0.03, "mean_absolute_difference_as_percent_of_the_mean_size": 1.9, "mean_absolute_difference_in_changes_between_members_as_percent_of_their_mean_size": 4.8}, "LAK against r²SCAN": {"on_each_member's_sign": {"agree": 3, "disagree": 0}, "on_each_pair's_order": {"agree": 2, "disagree": 0, "too_close_to_tell": 1}, "mean_difference": -0.01, "mean_absolute_difference_as_percent_of_the_mean_size": 0.5, "mean_absolute_difference_in_changes_between_members_as_percent_of_their_mean_size": 1.3}, "HSE06 against r²SCAN": {"on_each_member's_sign": {"agree": 3, "disagree": 0}, "on_each_pair's_order": {"agree": 2, "disagree": 0, "too_close_to_tell": 1}, "mean_difference": -0.0933, "mean_absolute_difference_as_percent_of_the_mean_size": 4.8, "mean_absolute_difference_in_changes_between_members_as_percent_of_their_mean_size": 8.8}, "r²SCAN with spin–orbit coupling against r²SCAN": {"on_each_member's_sign": {"agree": 3, "disagree": 0}, "on_each_pair's_order": {"agree": 2, "disagree": 0, "too_close_to_tell": 1}, "mean_difference": 0.153, "mean_absolute_difference_as_percent_of_the_mean_size": 18.2, "mean_absolute_difference_in_changes_between_members_as_percent_of_their_mean_size": 35.1}}}]}